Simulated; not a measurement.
{"formula": "MgSO4·H2O", "space_group": "C2/c", "property": "point defect", "of": {"defect": "Cu on Mg's site"}, "method": {"name": "HSE06 supercell at one k-point, with the atoms held where r²SCAN left them after a search in PBEsol, and corrected for its size", "program": "VASP 6.6.1, with our DFT code for the band gap and the permittivities, and pydefect 0.10.1 for the correction"}, "notes": ["Charges from +1 to −3 were calculated, in a supercell of 90 atoms whose images lie 10.3 Å apart. There, at one mean-value k-point, away from Γ, VASP relaxed 17 defect structures with PBEsol, and then, with r²SCAN, the best at each charge that the defect held. A relaxation stops, often at its first step in the second functional, once it is predicted to gain under 4 meV more in the first or 8 meV in the second, and that gain is counted. One that runs out of steps may have up to 50 meV left. The size correction (after Kumagai and Oba) uses a static permittivity of 4.5 to 7.8 by axis.", "Where Cu has a partly filled d or f shell, its levels are less sure, since its structures and spins come from semilocal functionals, and a hybrid too can misplace such a shell.", "Each charge's spin was chosen at a k-point that splits degenerate levels, and in PBEsol unless another came close there, so a higher one may be the true one. Only the nearest neighbours are listed, so longer bonds may be left out.", "The remaining notes are on the crystal's structure and ground state.", "The gap in r²SCAN is typically 20 to 30% too narrow, by our tests."], "caution": "Some of these results are doubtful; see the notes after them.", "values": {"host_band_gap_eV": 7.67, "stable_charges": [1, 0, -1], "transition_levels": [{"charges": "+1/0", "above_valence_band_eV": 0.32, "below_conduction_band_eV": 7.35}, {"charges": "0/-1", "above_valence_band_eV": 4.38, "below_conduction_band_eV": 3.29}]}, "structure": {"cell": {"a": 6.783, "b": 7.775, "c": 7.507, "beta": 116.09}, "sites": [["Mg", "4c", 0.25, 0.25, 0], ["H", "8f", 0.0875, 0.0439, 0.7057], ["S", "4e", 0, 0.4113, 0.25], ["O", "4e", 0, 0.8812, 0.25], ["O", "8f", 0.0259, 0.3037, 0.1013], ["O", "8f", 0.1972, 0.477, 0.8466]], "relaxed_in": "r²SCAN", "starting_structure": "a measured one from the Crystallography Open Database"}, "ground_state": {"method": "r²SCAN", "program": "our DFT code", "energy_above_hull_meV_per_atom": 0, "magnetic_order": "none"}, "notes_on_the_results": {"notes": ["VASP then ran HSE06 on three of the defect's structures and on the perfect cell, with the atoms held. Those are the states that were stable in r²SCAN or might become so, with any other spin that lay lowest in PBEsol but that neither of the two could hold, and the hybrid hasn't tested any other charge. The valence-band top is the perfect cell's highest level, moved by r²SCAN's step from its k-point to the true top, and the gap of 7.7 eV is HSE06's by our DFT code.", "As the Fermi level rises through the gap, the defect's charge goes from +1 to 0, then −1. (+1/0) lies 0.32 eV above the valence-band top and 7.35 eV below the conduction-band bottom. (0/−1) lies 4.38 eV above the valence-band top and 3.29 eV below the conduction-band bottom.", "Counting from the valence-band top, the study from r²SCAN's energies, in the same gap, has (+1/0) at 1.12 eV; (0/−1) at 4.36 eV.", "At a charge of −1, it has 6 O at 2.15 to 2.33 Å and 2 H at 2.59 Å, where Mg had 6 O at 2.02 to 2.15 Å and 2 H at 2.55 Å. At a charge of 0, with one unpaired electron and 83% of the atoms' spin on one Cu, it has 6 O at 1.98 to 2.30 Å, where Mg had 6 O at 2.02 to 2.15 Å. At a charge of +1, with two unpaired electrons and 54% of the atoms' spin on one Cu, it has 6 O at 1.98 to 2.06 Å, where Mg had 6 O at 2.02 to 2.15 Å.", "HSE06 often makes so wide a gap too narrow, by a few tenths of an eV or, in the widest, by over 2 eV, so levels may lie further from one edge or both than is given, and one just inside the true gap may be missed."], "on_the_method": {"known_error": "Only two deep acceptors' levels were checked, which were 0.06 and 0.13 eV deeper than measured."}}, "run_times": {"this_property": ["Our DFT code, r²SCAN single point (18 atoms, 63 k-points): 14 s on 4 vCPUs (Intel Xeon).", "Our DFT code, HSE06 single point (18 atoms, 30 k-points): 28 s on 16 vCPUs (Intel Xeon).", "Our DFT code, r²SCAN single point with band energies (18 atoms, 135 k-points, bands at 4 k-points): 21 s on 4 vCPUs (Intel Xeon).", "Our DFT code, r²SCAN DFPT Γ-point phonons, permittivity and Born charges with their ground state (18 atoms, 63 k-points, further k-points of its own for the field's response): 24 s on 16 vCPUs (AMD EPYC).", "pydefect, finite-size charge corrections, 18 runs: 1 to 4 s each on 4 vCPUs (AMD EPYC), summing to 47 s.", "Its runs, timed or not, include those on the perfect crystal, and the semilocal search for the defect's structures."]}}